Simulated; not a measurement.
{"formula": "CsGaPu2Cl8", "space_group": "P2/m", "property": "refractive index and optical absorption", "method": {"name": "r²SCAN+rVV10 by independent particles, moved to HSE06's gap, without excitons, local fields, phonons or spin–orbit coupling", "program": "dft", "known_error": "We have no test on magnets, and in our tests on 54 other crystals with direct gaps over 1.2 eV, it missed the refractive index measured below the gap by 3% on average."}, "notes": ["Spin–orbit coupling, which is left out, splits a partly filled f shell, and may change the gap and this spectrum markedly.", "The onsets share the error of HSE06's gap. We have no test on such magnets, and in our tests on four magnetic dioxides of actinides HSE06 missed the measured gap by 0.3 eV on average.", "Coordinates of k are in the reciprocal axes of the conventional cell.", "The remaining notes are on the crystal's structure and ground state.", "A partly filled 5f shell has several states in r²SCAN, and a calculation can end in one that is up to 0.1 eV per atom above the lowest, with another gap and another ranking of the magnetic orders.", "r²SCAN puts the filled 5f levels of plutonium too high and the empty ones too low, so the real gap may be much wider than r²SCAN's, as it was by 1.5 to 2 eV in our tests of three dioxides.", "With spin–orbit coupling a gap in r²SCAN+rVV10 is usually too narrow, so it needn't be nearer the real one than the gap without.", "r²SCAN+rVV10 can choose the wrong magnetic order, or give one to a crystal that really has none."], "caution": "Some of these results are doubtful; see the notes after them.", "values": {"refractive_index_at_long_wavelengths": 1.81, "electronic_permittivity": 3.28, "refractive_index_at_589_nm": 1.84, "refractive_index_at_589_nm_by_polarisation": {"at 34° from c": 1.83, "along b": 1.84, "at 35° from a": 1.85}, "birefringence_at_long_wavelengths": 0.018, "birefringence_at_589_nm": 0.02, "abbe_number": 36, "onset_of_direct_absorption_at_1_per_μm_eV": 3.29, "onset_above_band_gap_eV": 0.17, "onset_of_direct_absorption_at_10_per_μm_eV": 5.51, "direct_absorption_at_589_nm_per_μm": 0, "efficiency_of_an_ideal_solar_cell_0.5_μm_thick_by_direct_absorption_percent": 1.3}, "structure": {"cell": {"a": 7.643, "b": 9.512, "c": 4.772, "beta": 91.29}, "sites": [["Cs", "1a", 0, 0, 0], ["Ga", "1b", 0, 0.5, 0], ["Pu", "2l", 0.5, 0.2543, 0.5], ["Cl", "2m", 0.2972, 0, 0.5107], ["Cl", "2n", 0.2807, 0.5, 0.505], ["Cl", "4o", 0.2895, 0.2608, 0.0015]], "relaxed_in": "r²SCAN+rVV10", "starting_structure": "a calculated one from the Alexandria database"}, "ground_state": {"method": "r²SCAN+rVV10", "program": "dft", "energy_above_hull_meV_per_atom": 112, "magnetic_order": "ferromagnetic", "kind_of_order_is_decided_in_this_method": false}, "notes_on_the_results": {"notes": ["Every transition is moved up by 2.28 eV, which makes the least direct gap 3.17 eV, as in HSE06. The band gap in HSE06 is 3.12 eV, and without phonons nothing is absorbed between the two.", "The transition across r²SCAN+rVV10's least direct gap, at the zone-boundary point k = (0.5, 0, 0), is forbidden or nearly so: its Kane energy 2|p|²/m is under 0.01 eV. No transition at that point up to 3.0 eV higher has a mean Kane energy of 1 eV.", "Some polarisation reaches 1 per μm at 3.27 eV, but from 4.09 to 4.63 eV none does, and only at 5.15 eV do they all. The first polarisation lies along b and the last at 36° from c, 90° apart. In between, the strongest absorption falls back to 0.06 per μm, at 4.32 eV.", "Up to 10 eV, the mean ε₂, smoothed by 0.1 eV, has peaks of 1.2 at 6.4 eV, 3.5 at 7.8 eV and 3.4 at 8.8 eV.", "Sunlight (AM1.5G) offers 1.3 mA/cm² above the band gap of 3.12 eV, of which a film 500 nm thick on a mirror, with no reflection at its front, absorbs 0.5. With only the radiative loss of a perfect absorber with that gap, a film's efficiency would be 1.3%. That is as uncertain as the absorption near the edge.", "The shift exceeds the gap that it corrects, so the strength of the absorption near the edge is uncertain. Where that absorption is strong, the index is uncertain too, even at long wavelengths. In a magnet one shift for all transitions is crude, and those within an ion's own shell, which colour many such crystals, are missing. With Pu, spin–orbit coupling could lower the edge by anything from almost nothing to about 1.2 eV, and no value from this spectrum is corrected for that. If p, d or f levels of Pu form a band edge, spin–orbit coupling mixes them, which can brighten a weak or forbidden transition, though not one that parity forbids, and can shrink the spread between polarisations. r²SCAN+rVV10 misplaces the f levels of Pu, so the transitions from or to them are unreliable.", "A weaker band lies below the main absorption, and the onset at 1 per μm may be either's.", "The remaining notes are on the crystal's structure and ground state.", "The crystal's relaxation moved far from the starting structure.", "The ground state's moments on plutonium are the spins alone, without the orbital moments that spin–orbit coupling brings. The real moments on plutonium, and their order, may be quite different, or they may vanish.", "The magnetic order is undecided, since the lowest states are too close to rank with confidence.", "The magnetic order is in doubt, since the runs that ranked the orders may have filled the orbitals differently."]}, "run_times": {"this_property": ["HSE06 single point with band energies, 2 runs (12 atoms, 24 k-points, bands at 5 k-points, spin-polarised): 3.2 to 6.2 min each on 16 vCPUs (AMD EPYC).", "PBEsol+U single point, 2 runs (12 atoms, 12 k-points, spin-polarised): 7 to 23 s each on 4 vCPUs (AMD EPYC).", "PBEsol+U search for the lowest filling of the orbitals (12 atoms, 12 k-points, spin-polarised, light settings): 88 s on 4 vCPUs (AMD EPYC).", "r²SCAN+rVV10 single point with independent-particle optics, 2 runs (12 atoms, 120 k-points, spin-polarised): 57 s (1 k-point for the optics, 44 empty bands) and 6.5 min (86 empty bands, k·p interpolation between the k-points) on 16 vCPUs (AMD EPYC).", "Together these used 4.6 vCPU-hours."]}}